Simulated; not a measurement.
{"formula": "K2Zn2BiSb", "space_group": "P-6m2", "property": "band gap", "method": {"name": "HSE06, without phonons or spin–orbit coupling, but for the values that name the coupling", "program": "dft", "known_error": "In our tests on 27 semiconductors to which it gave under 1 eV, HSE06 missed the measured gap by 0.2 eV on average."}, "notes": ["The change that spin–orbit coupling makes to the gap is from HSE06 made self-consistent with it.", "The gap with the coupling is the one to compare with measurement.", "In our tests on 16 gaps under 4 eV, HSE06 with the coupling was 0.2 eV narrower than measured on average, and it can be 1 eV narrower in an ionic crystal.", "The remaining notes are on the crystal's structure and ground state.", "The ground state's two gaps alone don't show whether spin–orbit coupling has inverted the bands."], "caution": "Some of these results are doubtful; see the notes after them.", "structure": {"cell": {"a": 4.575, "c": 10.42}, "sites": [["K", "2g", 0, 0, 0.2472], ["Zn", "1c", "1/3", "2/3", 0], ["Zn", "1f", "2/3", "1/3", 0.5], ["Bi", "1d", "1/3", "2/3", 0.5], ["Sb", "1e", "2/3", "1/3", 0]], "relaxed_in": "r²SCAN+rVV10", "starting_structure": "a calculated one from the Open Quantum Materials Database"}, "values": {"band_gap_eV": 0.4, "gap_type": "direct", "valence_top_at": "Γ", "conduction_bottom_at": "Γ", "least_direct_gap_eV": 0.4, "band_gap_with_spin_orbit_eV": 0.11, "least_direct_gap_with_spin_orbit_eV": 0.11}, "ground_state": {"method": "r²SCAN+rVV10", "program": "dft", "energy_above_hull_meV_per_atom": 4, "band_gap_eV": 0.08, "band_gap_with_spin_orbit_eV": 0.28, "magnetic_order": "none"}, "notes_on_the_results": {"notes": ["In so narrow a gap the coupling may have inverted the bands, which this calculation doesn't check."]}, "run_times": {"this_property": ["HSE06 single point with band energies, 2 runs (6 atoms, 108 k-points): 54 s (bands at 3 k-points) and 61 s (bands at 1 k-point) on 16 vCPUs (Intel Xeon).", "HSE06+SOC single point with band energies, 4 runs (6 atoms, 108 k-points): from 2.9 min (bands at 1 k-point) to 8.2 min (bands at 6 k-points) on 16 vCPUs (Intel Xeon), summing to 24 min.", "Together these used 7.0 vCPU-hours."]}}